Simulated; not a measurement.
{"step": "SiH3SiH2SiH2* → SiH3SiH2* + SiH2*", "face": "NiSi(111)", "about": "Part of a network of reactions for the thermal atomic layer deposition of NiSi on itself. The slab was cut from the crystal at rev-vdW-DF2's lattice (a = 5.156, b = 3.364, c = 5.600 Å), and is 8.2 Å thick, with its lowest 57% of atoms held and Ni and Si outermost. In rev-vdW-DF2 it had the lowest surface energy, by only 1 to 3%, of 39 endings of 9 low-index faces that aren't polar, each in its smallest cell, at chemical potentials midway between those of the film's equilibria with its two neighbouring solids. In rev-vdW-DF2's tests of this slab with Cl, CO and an adatom, a finer k-mesh than the energies' moved an energy of adsorption by up to 0.01 eV (0.8%), a wider cell (where the site was the same) by 0.009 eV (0.7%), and more held layers by 0.03 eV (2.3%), where the percentages are of those energies' mean size.", "method": "Plane-wave PAW DFT in our DFT code. rev-vdW-DF2 made the structures and vibrations, from starts that learned potentials proposed, and r²SCAN+rVV10, optB88-vdW and RPBE are single points on those structures. optB88-vdW is close kin to rev-vdW-DF2, so their agreement shows little, and RPBE has no dispersion, so it binds large fragments too weakly. A star marks what is adsorbed. Each fragment is alone in its cell on a clean face, where a film that grows is crowded and rough. Energies are electronic, with no zero-point energy unless they say so. The slab is Ni42Si48, with its lowest 51 atoms held, in a cell of 1.16 nm² by 25 Å, with a dipole correction. Its k-mesh is 2×2 shifted for structures and 3×3 shifted for energies, which are extrapolated from a Gaussian smearing of 0.2 eV. Each energy had a search for lower electronic states. rev-vdW-DF2's also tested for a magnet, and the other methods have spin only where it found one. Wavenumbers are with the slab held still, so by the reduced mass the stretch of a bond to one of its atoms is too low, by up to about half where that atom is much the lighter. Reactants and products are each at their lowest found, and apart, from runs that aren't among those timed here. Atoms count as bonded within 1.22 times the sum of their covalent radii plus 0.1 Å, and hollows of different stacking aren't told apart.", "search": "The learned potential PET-MAD began 18 scans and 40 guesses with the bonds half made, and refined the lowest, which it also tried at 24 other places. Another learned potential climbed from 32 copies of the lowest tops. DFT tried 4 of the lowest paths, and a lower one may exist. Moves between sites and conformers are taken to be faster than the step. One calculator jumped between all these structures, which is the likely cause of any warning on its trajectory's energy.", "known_errors": ["Against 15 barriers of small molecules on Ru, Rh, Ir and NiAl, derived from measurements (three are those of functionals that match molecular beams, one of them RPBE), the mean absolute error was 0.41 eV (46% of the mean size) in rev-vdW-DF2, 0.50 (55%) in r²SCAN+rVV10, 0.35 (39%) in optB88-vdW and 0.16 (18%) in RPBE. On average rev-vdW-DF2 put the 7 from the gas 0.56 eV (77%) too low, the 5 splittings on the surface 0.29 eV (31%) too low and the 3 recombinations 0.28 eV (22%) too high. In rev-vdW-DF2, 29 differences between them of over 0.2 eV (0.87 on average) were 58% off, and 86% had the right sign. So rev-vdW-DF2 missed our pass mark (0.2 eV and 25%, with differences under 50% off and 85% right in sign). RPBE met it. Trends between faces are barely tested. No measured case had a halogen, a precursor or a large ligand, or was on Mo or a silicide.", "A random 162 steps were searched again on PET-MAD alone, about three times as hard and from another seed. In rev-vdW-DF2 its top was over 0.1 eV lower (about 14% of a typical barrier) in 24, and that much higher in 11. Only 10 of the lower ones were converged saddles that lead to the products, and those were at most 0.5 eV lower.", "As a test of the program alone, VASP made r²SCAN+rVV10 single points on the same structures for 1099 steps of smaller fragments without spin. Its barriers differed from our DFT code's by a mean 0.004 eV (0.6% of their mean size), and by at most 0.03."], "outcome": "The top is a saddle that was converged on DFT's forces, with a negative curvature along its mode. DFT relaxations from its two sides gave the structures before and after it. Those could stop at 0.05 eV/Å, so either may be a shelf and no true minimum.", "top_above_the_reactants_eV": {"rev-vdW-DF2": 0.44, "r²SCAN+rVV10": 0.33, "optB88-vdW": 0.59, "RPBE": 0.59, "range": "0.26 eV, 53% of their mean size (0.26 eV without RPBE)"}, "reaction_energy_eV": {"rev-vdW-DF2": -0.64, "r²SCAN+rVV10": -0.69, "optB88-vdW": -0.67, "RPBE": -0.67, "range": "0.05 eV, 7% of their mean size (0.05 eV without RPBE)", "signs": "agree"}, "rates": {"about": "By transition-state theory, at kT/h over the highest in free energy of the top and the two sides, with no tunnelling, diffusion or count of equivalent paths. Where two fragments meet, a constant is per site, and is to be multiplied by both coverages. The adsorbate's atoms vibrate harmonically on a rigid slab, with imaginary modes and those under 50 cm⁻¹ raised to that, which understates the entropy of what is loosely bound.", "°C": [200, 300, 400], "forward": {"rev-vdW-DF2_zero_point_change_to_the_top_eV": -0.04, "rev-vdW-DF2_prefactor_over_the_top_at_300_°C_per_s": "8.2e+11", "log10_rate_constant_per_s": {"rev-vdW-DF2": [7.6, 8.4, 8.9], "r²SCAN+rVV10": [8.8, 9.4, 9.8], "optB88-vdW": [6.1, 7.1, 7.8], "RPBE": [6.0, 7.1, 7.8], "range": [2.8, 2.3, 2.0], "range_without_RPBE": [2.7, 2.3, 2.0]}}, "backward": {"rev-vdW-DF2_zero_point_change_to_the_top_eV": -0.03, "rev-vdW-DF2_prefactor_over_the_top_at_300_°C_per_s": "4.9e+11", "log10_rate_constant_per_s": {"rev-vdW-DF2": [0.5, 2.5, 3.8], "r²SCAN+rVV10": [1.2, 3.0, 4.3], "optB88-vdW": [-1.4, 0.9, 2.5], "RPBE": [-1.4, 0.9, 2.5], "range": [2.6, 2.1, 1.8], "range_without_RPBE": [2.6, 2.1, 1.8]}}}, "in_rev-vdW-DF2": {"apart": {"SiH3SiH2SiH2*": "Si to 1 Ni and 1 Si; H to 1 Ni", "SiH2*": "Si to 2 Si", "SiH3SiH2*": "Si to 1 Si"}, "along_the_path": {"before": {"eV_against_the_top_on_the_structures_mesh": -0.42, "parting_Si1–Si4_Å": 2.61, "bonded": "Si to 1 Ni and 1 Si; Si to 2 Ni; H to 1 Ni"}, "top": {"eV_against_the_top_on_the_structures_mesh": 0.0, "parting_Si1–Si4_Å": 3.01, "bonded": "Si to 1 Ni and 1 Si; Si to 2 Ni and 1 Si; H to 1 Ni"}, "after": {"eV_against_the_top_on_the_structures_mesh": -0.26, "parting_Si1–Si4_Å": 3.75, "bonded": "Si to 1 Ni and 1 Si (×2); H to 1 Ni"}}, "at_the_top": {"bonds_to_the_slab_Å": {"Si1–Si(s)": [2.29], "Si1–Ni(s)": [2.33], "Si4–Ni(s)": [2.31, 2.37], "Si4–Si(s)": [2.6], "H5–Ni(s)": [1.58]}, "own_bonds_Å": {"Si1–H2": 1.5, "Si1–H3": 1.5, "Si4–H5": 1.7, "Si4–H6": 1.52, "Si4–Si7": 2.37, "Si7–H8": 1.5, "Si7–H9": 1.49, "Si7–H10": 1.5}, "bader_charge_e": 0.3, "bader_charges_e": {"Si1": 1.51, "Si4": 1.09, "Si7": 1.94}, "work_function_eV": {"clean": 4.92, "with_it": 4.73}, "d_band_centre_of_the_bonded_atoms_when_clean_eV": -1.96, "largest_move_of_a_slab_atom_Å": 1.41, "wavenumbers_cm-1": "64i 75 90 99 113 190 199 212 337 388 416 430 450 483 538 576 606 751 819 871 886 890 1069 1502 1942 2087 2115 2121 2143 2151", "structure_Å": "Si1 0.00 0.00 1.89; H2 -1.28 -0.35 2.59; H3 1.07 0.35 2.87; Si4 1.07 -2.79 1.49; H5 -0.27 -3.81 1.29; H6 0.47 -2.19 2.76; Si7 2.48 -4.20 2.76; H8 1.52 -4.99 3.61; H9 3.33 -3.34 3.63; H10 3.36 -5.18 2.04; Ni(s) 0.64 -1.06 -0.08; Si(s) -0.10 1.35 0.05; Ni(s) -0.19 -3.60 -0.28; Si(s) 2.88 -1.75 -0.06"}}, "notes_on_the_results": {"doubts": ["The top moves an atom of the slab by 1.41 Å, so it doesn't simply lie on the face as that was cut."]}, "run_times": ["a search for a fragment's poses with the learned potential PET-MAD (100 atoms): 625 s on 16 vCPUs (AMD EPYC).", "a search for a step's saddles with the learned potential PET-MAD (100 atoms): 1,489 s on 16 vCPUs (AMD EPYC).", "rev-vdW-DF2 search for a saddle and its ends in our DFT code, with the learned potential PET-MAD choosing the steps, 2 runs (100 atoms): 589 to 1,584 s each on 16 vCPUs (AMD EPYC).", "rev-vdW-DF2 relaxation of a slab in our DFT code (90 atoms): 40 s on 16 vCPUs (AMD EPYC).", "rev-vdW-DF2 single point on a slab in our DFT code, with a search for lower electronic states, 3 runs (90 to 100 atoms): 27 to 272 s each on 16 vCPUs (AMD EPYC).", "r²SCAN+rVV10 single point on a slab in our DFT code, with a search for lower electronic states, 2 runs (90 to 100 atoms): 126 to 246 s each on 16 vCPUs (AMD EPYC, Intel Xeon).", "optB88-vdW single point on a slab in our DFT code, with a search for lower electronic states, 2 runs (90 to 100 atoms): 44 to 51 s each on 16 vCPUs (AMD EPYC).", "RPBE single point on a slab in our DFT code, with a search for lower electronic states, 2 runs (90 to 100 atoms): 29 to 37 s each on 16 vCPUs (AMD EPYC).", "searches for saddles and their ends with a learned potential, and not DFT (100 atoms): 23 s on one shared H100.", "rev-vdW-DF2 force constants of an adsorbate by finite differences in our DFT code, 2 runs (100 atoms): 533 to 564 s each on 16 vCPUs (AMD EPYC)."]}